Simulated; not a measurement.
{"material": "amorphous SiO₂/largely crystalline HfO₂ with an oxide layer of 75% Eu and 25% La", "family": "dipole layers between amorphous silica and largely crystalline hafnia", "design": {"dopant": "Eu", "codopant": "La", "share": 25}, "added_cations_1e14_per_cm2": {"Eu": 5.44, "La": 1.81}, "method": "Learned potentials made this structure. NEP89 quenched the two films, and PET-MAD relaxed them, and then, with every mass set to 25 u, melted the middle of the stack at 5000 K, held it at 3200 K for 4.5 ps, cooled it to 1400 K in 9 ps and then to 100 K, and relaxed it. r²SCAN in VASP at 420 eV (PAW, Γ point, dipole correction) then relaxed it for up to 12 steps, towards 0.12 eV/Å. Atoms tagged 0 stayed where the potentials put them, and those tagged 2 moved as one body. A threshold shift is the vacuum step of a blank, which is the same stack with a layer of HfO₂, less this stack's. The learned potential is poor for open 4f shells, so it melted Y in place of Eu, and only the DFT relaxation tells the two apart. There Eu is trivalent, with its 4f electrons held in the core, so their levels are left out of the gap. Our DFT code has no PAW file of Eu, Gd or Yb with 4f in the core, so VASP calculated these cells. The undoped ones are our DFT code's.", "check_against_measurements": "This method missed its check: for six elements, differences between mean shifts were 0.32 V off, where 0.25 was allowed and predicting no change gives 0.44. That supports a large change's direction, and not its size. The other quantities are unchecked. No measured shift was compared for Eu.", "limits": "There is no silicon channel, gate metal or fixed charge, and the layer was put at the interface by hand. The potentials have no explicit long-range electrostatics. PET-MAD's energies favour large dipoles more than r²SCAN's do, so it probably exaggerates differences between layers. The slab's free faces can set its gap. The melt's height is fixed by an assumed volume for each oxide, which the added thickness mostly repeats.", "note": "This is one small glass. Its step scatters from glass to glass by 0.6 to 1.2 V, depending on the layer, so only the mean of many is a prediction. A state's shares are of its weight inside VASP's PAW spheres, and another division would give other shares.", "zero_of_the_shifts": "The blank only adds HfO₂ to HfO₂, which should shift nothing, yet its vacuum step lies 0.26 ± 0.05 V from that of the stack with no layer, for an unknown cause. So the zero of these shifts is unsure by about that much, and those from the blank were mostly more negative than the measured ones.", "threshold_shift_of_all_cells_V": {"mean": -0.453, "standard_error": 0.068, "cells": 128, "mean_from_the_stack_with_no_layer": -0.188}, "r2SCAN": {"vacuum_step_hafnia_less_silica_eV": -1.045, "slab_gap_eV": 4.203, "highest_filled_state_shares": {"O": 0.93, "Si": 0.0, "Hf": 0.05, "Eu": 0.01, "La": 0.0}, "lowest_empty_state_shares": {"O": 0.15, "Si": 0.0, "Hf": 0.85, "Eu": 0.0, "La": 0.0}, "threshold_shift_V": -0.581, "largest_force_left_eV_per_angstrom": 0.161, "dopants": {"Eu": {"effective_coordination_number": 5.36, "oxygen_bond_angstrom": 2.317, "share_of_its_oxygens_on_Si": 0.6, "share_of_its_oxygens_on_Hf": 0.44}, "La": {"effective_coordination_number": 4.98, "oxygen_bond_angstrom": 2.372, "share_of_its_oxygens_on_Si": 0.73, "share_of_its_oxygens_on_Hf": 0.27}}, "Si_O_Si_bridges": 39, "oxygens_on_one_Si": 18, "O_O_bonds": 0}, "structure_from_the_learned_potentials": {"cell_angstrom": [10.5, 10.5, 29.0], "elements": "O Si O O O O O O O O O O O Si Si Si O O Si Si O O O O Si Si O Si Si O Si O Si O O O O Si O Si Si O O O Si O O O O O Si O O O O O O O Si O Si O Si O O Si Si Si Si O O O O Hf O O O Hf O O O Hf O O Hf O O Hf Hf O O Hf O O O O Hf O O O O Hf Hf O Hf O Hf Hf O Hf O O O Hf O O Hf O O Hf O O O Hf Hf O Hf O O O O Hf Hf O O Hf O O O O O Hf O O Eu Eu O O La O O O Eu Eu Eu O O O O O O Eu O La", "tags": "10011000111011110011001000001110011011000111110101101001111000011100110012112122211122112221111112212122222121121222112122112111221221122111222111111111111111111111", "positions_angstrom": [[2.903, 2.8, 12.376], [8.002, 7.991, 5.92], [7.133, 3.147, 7.29], [8.081, 6.385, 9.258], [1.167, 4.959, 10.077], [8.863, 3.274, 5.383], [6.727, 7.056, 5.533], [1.797, 2.548, 8.369], [7.517, 8.159, 12.04], [4.937, 4.374, 12.743], [3.116, 6.456, 10.836], [3.029, 1.208, 6.455], [0.548, 0.295, 9.427], [6.62, 9.0, 15.32], [2.128, 1.477, 12.942], [2.785, 7.949, 11.362], [7.755, 9.486, 5.258], [6.931, 1.698, 5.034], [4.26, 3.399, 11.662], [4.991, 6.898, 16.123], [6.109, 5.636, 7.666], [7.339, 0.576, 7.394], [10.338, 2.556, 10.399], [2.779, 5.827, 8.271], [5.842, 5.8, 6.078], [6.678, 1.872, 8.161], [9.803, 2.257, 7.838], [6.895, 0.259, 5.835], [4.86, 9.167, 9.374], [1.356, 8.546, 10.796], [9.364, 5.447, 13.831], [10.271, 7.116, 8.051], [10.006, 3.238, 6.52], [0.835, 1.88, 13.823], [5.315, 2.004, 11.658], [5.298, 10.439, 5.837], [6.02, 5.666, 10.484], [6.388, 1.078, 10.801], [10.113, 4.796, 6.966], [2.876, 5.554, 6.671], [8.895, 7.682, 8.709], [7.071, 2.088, 9.711], [8.229, 9.269, 15.361], [5.759, 10.388, 9.934], [8.341, 9.3, 11.316], [1.728, 0.451, 11.757], [8.03, 8.326, 7.504], [3.747, 4.024, 10.243], [1.516, 6.285, 6.086], [8.841, 0.735, 19.114], [0.729, 10.044, 10.871], [4.183, 9.732, 8.003], [5.755, 10.168, 14.652], [0.881, 2.665, 5.871], [4.234, 6.1, 5.948], [8.873, 8.833, 9.833], [3.158, 0.748, 13.972], [3.88, 8.893, 10.614], [2.701, 5.256, 9.815], [3.01, 3.944, 6.478], [10.464, 6.344, 6.627], [6.355, 4.455, 5.263], [4.367, 0.51, 7.041], [5.398, 3.592, 18.6], [9.853, 9.846, 11.821], [6.394, 6.356, 9.109], [2.219, 2.569, 6.79], [7.271, 3.165, 5.678], [0.394, 1.915, 9.049], [5.755, 7.862, 9.044], [9.401, 7.14, 5.621], [5.075, 1.674, 7.943], [3.06, 10.467, 16.744], [9.123, 10.18, 23.538], [1.529, 7.198, 15.386], [3.904, 2.585, 15.903], [5.623, 8.717, 22.145], [9.381, 6.252, 19.606], [2.123, 0.94, 21.958], [2.124, 3.465, 22.147], [7.374, 0.974, 23.914], [7.991, 10.392, 17.495], [6.258, 3.624, 15.955], [3.901, 6.197, 20.203], [7.372, 7.598, 22.435], [3.872, 6.224, 23.906], [8.85, 1.198, 16.337], [4.508, 4.145, 16.928], [2.124, 10.182, 23.54], [3.874, 9.032, 23.966], [9.121, 0.934, 21.956], [4.6, 9.796, 17.81], [4.961, 8.443, 19.23], [1.028, 10.154, 19.509], [6.415, 9.066, 16.961], [7.285, 2.285, 20.367], [5.459, 1.96, 19.619], [3.874, 0.974, 23.91], [2.124, 8.715, 22.148], [1.528, 2.352, 17.991], [5.624, 6.191, 21.953], [2.577, 4.769, 20.182], [3.873, 2.349, 22.439], [9.123, 3.46, 22.15], [5.623, 4.933, 23.535], [7.37, 3.784, 23.965], [3.872, 7.6, 22.437], [9.786, 9.595, 19.958], [7.372, 9.032, 23.962], [8.133, 3.079, 15.92], [3.558, 2.823, 20.34], [0.374, 3.781, 23.965], [10.105, 6.157, 17.662], [5.624, 10.183, 23.538], [9.125, 8.711, 22.147], [0.37, 6.222, 23.915], [9.082, 2.853, 19.599], [7.554, 2.012, 14.278], [9.127, 6.184, 21.954], [2.047, 1.31, 19.603], [2.118, 6.188, 21.956], [3.874, 3.783, 23.965], [9.286, 4.246, 14.924], [0.765, 4.431, 17.531], [0.373, 7.595, 22.44], [0.601, 9.9, 15.3], [5.695, 6.725, 19.508], [2.917, 7.873, 12.97], [0.374, 9.031, 23.966], [7.373, 6.225, 23.906], [6.091, 7.444, 14.951], [2.123, 4.932, 23.538], [7.372, 2.347, 22.44], [0.087, 7.737, 20.36], [0.384, 2.312, 20.39], [0.374, 2.346, 22.439], [5.623, 3.466, 22.144], [9.174, 8.857, 18.179], [6.172, 0.778, 18.083], [0.608, 4.92, 19.719], [5.626, 0.94, 21.958], [9.123, 4.932, 23.539], [0.371, 0.972, 23.91], [7.544, 7.338, 20.179], [10.113, 7.904, 16.126], [5.366, 1.862, 14.382], [5.593, 6.191, 17.487], [7.57, 0.285, 11.607], [9.374, 0.496, 14.04], [4.174, 5.668, 15.448], [9.447, 3.355, 17.668], [8.267, 4.662, 19.691], [1.909, 1.664, 15.923], [2.13, 5.59, 14.225], [2.636, 9.087, 14.943], [2.781, 4.73, 18.163], [8.187, 5.188, 12.697], [3.929, 0.539, 19.325], [9.169, 6.837, 14.569], [4.062, 8.157, 16.461], [0.258, 5.301, 12.971], [6.346, 6.234, 12.519], [1.523, 4.116, 15.749], [9.69, 4.632, 10.791]]}, "structure_after_r2SCAN": {"cell_angstrom": [10.5, 10.5, 29.0], "elements": "O Si O O O O O O O O O O O Si Si Si O O Si Si O O O O Si Si O Si Si O Si O Si O O O O Si O Si Si O O O Si O O O O O Si O O O O O O O Si O Si O Si O O Si Si Si Si O O O O Hf O O O Hf O O O Hf O O Hf O O Hf Hf O O Hf O O O O Hf O O O O Hf Hf O Hf O Hf Hf O Hf O O O Hf O O Hf O O Hf O O O Hf Hf O Hf O O O O Hf Hf O O Hf O O O O O Hf O O Eu Eu O O La O O O Eu Eu Eu O O O O O O Eu O La", "tags": "10011000111011110011001000001110011011000111110101101001111000011100110012112122211122112221111112212122222121121222112122112111221221122111222111111111111111111111", "positions_angstrom": [[2.771, 2.835, 11.951], [8.002, 7.991, 5.92], [7.133, 3.147, 7.29], [8.077, 6.38, 9.254], [1.133, 4.817, 9.952], [8.863, 3.274, 5.383], [6.727, 7.056, 5.533], [1.797, 2.548, 8.369], [7.361, 8.262, 11.936], [4.832, 4.282, 12.7], [2.938, 6.359, 10.915], [3.029, 1.208, 6.455], [0.564, 0.288, 9.412], [6.596, 9.39, 15.155], [2.052, 1.641, 12.765], [2.761, 7.926, 11.295], [7.755, 9.486, 5.258], [6.931, 1.698, 5.034], [4.221, 3.402, 11.487], [5.024, 7.236, 15.992], [6.109, 5.636, 7.666], [7.339, 0.576, 7.394], [10.296, 2.502, 10.412], [2.779, 5.827, 8.271], [5.842, 5.8, 6.078], [6.678, 1.872, 8.161], [9.803, 2.257, 7.838], [6.895, 0.259, 5.835], [4.897, 9.148, 9.329], [1.334, 8.536, 10.759], [9.331, 5.907, 13.641], [10.271, 7.116, 8.051], [10.006, 3.238, 6.52], [0.759, 2.185, 13.565], [5.279, 2.036, 11.541], [5.298, 10.439, 5.837], [5.935, 5.76, 10.478], [6.378, 1.083, 10.779], [10.113, 4.796, 6.966], [2.876, 5.554, 6.671], [8.895, 7.682, 8.709], [7.078, 2.088, 9.698], [8.2, 9.683, 15.213], [5.756, 10.365, 9.954], [8.315, 9.336, 11.286], [1.692, 0.385, 11.796], [8.03, 8.326, 7.504], [3.831, 4.082, 10.066], [1.516, 6.285, 6.086], [8.848, 1.224, 18.867], [0.699, 10.029, 10.857], [4.183, 9.732, 8.003], [5.768, 10.538, 14.419], [0.881, 2.665, 5.871], [4.234, 6.1, 5.948], [8.886, 8.837, 9.825], [3.127, 1.098, 13.854], [3.886, 8.757, 10.495], [2.654, 5.214, 9.77], [3.01, 3.944, 6.478], [10.464, 6.344, 6.627], [6.355, 4.455, 5.263], [4.367, 0.51, 7.041], [5.384, 3.866, 18.365], [9.826, 9.851, 11.803], [6.393, 6.372, 9.096], [2.219, 2.569, 6.79], [7.271, 3.165, 5.678], [0.391, 1.911, 9.052], [5.826, 7.895, 8.945], [9.401, 7.14, 5.621], [5.075, 1.674, 7.943], [3.09, 10.8, 16.643], [9.153, 10.728, 23.272], [1.526, 7.488, 15.202], [3.873, 2.973, 15.75], [5.653, 9.264, 21.879], [9.404, 6.736, 19.369], [2.153, 1.487, 21.692], [2.154, 4.012, 21.881], [7.404, 1.521, 23.648], [7.974, 10.824, 17.295], [6.27, 3.956, 15.777], [4.033, 6.277, 19.952], [7.402, 8.146, 22.169], [3.901, 6.772, 23.64], [8.804, 1.626, 16.099], [4.497, 4.5, 16.76], [2.154, 10.729, 23.274], [3.904, 9.58, 23.7], [9.151, 1.482, 21.689], [4.586, 10.105, 17.735], [4.893, 8.682, 19.112], [0.993, 10.622, 19.329], [6.379, 9.488, 16.791], [7.304, 2.786, 20.127], [5.473, 2.297, 19.456], [3.903, 1.522, 23.644], [2.153, 9.262, 21.882], [1.547, 2.788, 17.842], [5.654, 6.738, 21.687], [2.532, 5.123, 19.905], [3.903, 2.897, 22.173], [9.153, 4.007, 21.884], [5.653, 5.481, 23.269], [7.4, 4.332, 23.699], [3.902, 8.148, 22.171], [9.74, 10.088, 19.746], [7.402, 9.58, 23.696], [8.16, 3.519, 15.69], [3.561, 3.231, 20.1], [0.404, 4.329, 23.699], [10.089, 6.577, 17.442], [5.654, 10.73, 23.272], [9.155, 9.259, 21.881], [0.4, 6.77, 23.649], [9.09, 3.364, 19.388], [7.678, 2.549, 13.979], [9.156, 6.731, 21.688], [2.065, 1.728, 19.425], [2.147, 6.736, 21.69], [3.904, 4.331, 23.698], [9.248, 4.912, 14.924], [0.731, 4.849, 17.276], [0.403, 8.142, 22.174], [0.622, 10.283, 15.131], [5.771, 7.015, 19.365], [3.014, 7.962, 12.883], [0.404, 9.578, 23.7], [7.402, 6.773, 23.64], [6.106, 7.817, 14.833], [2.153, 5.48, 23.272], [7.402, 2.894, 22.174], [0.084, 8.241, 20.112], [0.415, 2.816, 20.157], [0.404, 2.894, 22.173], [5.653, 4.014, 21.878], [9.131, 9.312, 17.992], [6.165, 1.092, 17.986], [0.538, 5.368, 19.49], [5.656, 1.488, 21.692], [9.153, 5.479, 23.272], [0.401, 1.519, 23.644], [7.558, 7.849, 19.982], [10.097, 8.304, 15.908], [5.375, 2.316, 14.203], [5.637, 6.512, 17.33], [7.598, 0.355, 11.586], [9.318, 0.862, 13.826], [4.262, 6.01, 15.229], [9.45, 3.76, 17.455], [8.219, 5.181, 19.403], [1.835, 1.982, 15.771], [2.151, 5.873, 13.977], [2.687, 9.403, 14.778], [2.735, 5.135, 17.885], [8.131, 5.449, 12.602], [3.928, 0.882, 19.216], [9.184, 7.403, 14.146], [4.069, 8.463, 16.372], [0.194, 5.598, 12.775], [6.189, 6.395, 12.546], [1.45, 4.413, 15.525], [9.654, 4.621, 10.791]]}, "run_times": ["melt and quench of 2 cells with the learned potential PET-MAD, 64 runs (164 atoms): 1,841 to 7,386 s each on 4 vCPUs (AMD EPYC, Intel Xeon).", "r²SCAN relaxation in VASP, 128 runs (164 atoms): 1,684 to 7,032 s each on 16 vCPUs (AMD EPYC, Intel Xeon).", "HSE06 single point in VASP, 4 runs (164 atoms): 1,469 to 5,395 s each on 16 vCPUs (AMD EPYC, Intel Xeon)."]}